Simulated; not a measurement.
{"formula": "Ba5SnTe6", "space_group": "C2/m", "property": "point defect", "of": {"defect": "Sn on Ba's site", "site": ["Ba", "4g", 0, 0.3315, 0]}, "method": {"name": "r²SCAN+rVV10 supercell at one k-point, searched from several starting structures in PBEsol, corrected for its size, and set against HSE06's band edges", "program": "VASP 6.6.1, with our DFT code for the band edges and the permittivity, and pydefect 0.10.1 for the correction"}, "notes": ["Charges from +2 to 0 were calculated, in a supercell of 48 atoms whose images lie 12.9 Å apart. There, at one mean-value k-point, away from Γ, VASP relaxed 15 defect structures with PBEsol, and then, with r²SCAN+rVV10, the best at each charge that the defect held. A relaxation stops, often at its first step in the second functional, once it is predicted to gain under 4 meV more in the first or 8 meV in the second, and that gain is counted. One that runs out of steps may have up to 50 meV left. The size correction (after Kumagai and Oba) uses a static permittivity of 24 to 33 by axis. Of three sites it is on the one that is lowest at a charge of +2, by 0.18 and 0.29 eV in PBEsol. Its other charges were started only there, and on another site its levels may differ.", "The remaining notes are on the crystal's structure and ground state.", "The gap in r²SCAN+rVV10 is typically 20 to 30% too narrow, by our tests.", "With spin–orbit coupling a gap in r²SCAN+rVV10 is usually too narrow, so it needn't be nearer the real one than the gap without."], "caution": "Some of these results are doubtful; see the notes after them.", "values": {"host_band_gap_eV": 2.3, "stable_charges": [1, 0], "further_charges_may_be_stable": true, "transition_levels": [{"charges": "+1/0", "above_valence_band_eV": 0.4, "below_conduction_band_eV": 1.9}], "formation_energy_with_fermi_level_at_valence_band_top_eV": {"+1": -0.25, "0": 0.15}, "formation_energy_with_fermi_level_in_mid_gap_eV": 0.15, "growth_for_these_energies": {"favours_the_defect": "most", "chemical_potentials_from_elements_at_0_K_eV": {"Sn": 0.0, "Ba": -3.66}, "in_equilibrium_with": ["the phases into which the crystal would decompose, in its place", "solid BaTe from the Materials Project", "solid SnTe from the Materials Project"]}, "unpaired_electrons": {"+1": 1, "0": 0}, "capture_of_a_carrier": {"charge_before": 1, "captures": "electron", "zero_phonon_line_eV": 1.9, "relaxation_energy_eV": 0.49, "mean_phonon_energy_meV": 11, "huang_rhys_factor": 46.3, "classical_barrier_to_nonradiative_capture_eV": 1.03, "emission_peak_if_radiative_eV": 1.42, "emission_width_at_300_K_eV": 0.38}}, "structure": {"cell": {"a": 8.472, "b": 14.67, "c": 8.472, "beta": 109.51}, "sites": [["Ba", "2a", 0, 0, 0], ["Ba", "4g", 0, 0.3315, 0], ["Ba", "4h", 0, 0.1661, 0.5], ["Sn", "2d", 0, 0.5, 0.5], ["Te", "4i", 0.2618, 0, 0.7429], ["Te", "8j", 0.2403, 0.34, 0.7414]], "relaxed_in": "r²SCAN+rVV10", "starting_structure": "a calculated one from the Alexandria database"}, "ground_state": {"method": "r²SCAN+rVV10", "program": "our DFT code", "energy_above_hull_meV_per_atom": 37, "magnetic_order": "none"}, "notes_on_the_results": {"notes": ["Aligned by the mean electrostatic potential, HSE06's valence-band top lies 0.21 eV below r²SCAN+rVV10's, and its conduction-band bottom 0.16 eV above r²SCAN+rVV10's, whose gap is 1.93 eV with the supercell's settings. These values leave out spin–orbit coupling, which narrows the ground state's gap by 0.13 eV. Unless it is said below, a deep level stays put while those edges move, so its depth changes by that edge's shift.", "At a charge of +1, with one unpaired electron and 52% of the atoms' spin on one Sn and two Te, it has 6 Te at 3.00 to 3.27 Å, where Ba had 6 Te at 3.46 to 3.57 Å. At a charge of 0, it has 4 Te at 3.04 to 3.32 Å, where Ba had 6 Te at 3.46 to 3.57 Å (of which 2 Te are now 3.94 Å away), and lies 0.4 Å off the site.", "These energies put the crystal 37 meV per atom above its competing phases of other formulas, so it is taken as level with them, which narrows the chemical potentials' range or fixes them.", "At a charge of +1 the defect can capture an electron from the conduction-band bottom, which frees 1.90 eV. The atoms then move, by 13.3 amu^½ Å in mass-weighted distance, and give 0.49 eV to phonons, so the emission peaks at 1.42 eV. Of that relaxation, 0.18 eV is the correction for the cell's size, mostly for the ions' polarisation beyond it. The motion and its forces are only those within the cell. By the forces that set off that motion, the phonons' mean energy is 11 meV, and so the Huang–Rhys factor is 46. That makes the band 0.17 eV wide at half its height in the cold, and 0.38 eV at 300 K. The two states' parabolas cross 1.0 eV up, which is the classical barrier to capture without light. Any error in HSE06's gap passes into these energies. Stiff modes rule the phonons' mean energy, so the Huang–Rhys factor is a lower bound. In our tests in GaN, this method's emission peaks were 0.15 to 0.9 eV too low.", "No run was made at a negative charge, since the search stops where PBEsol shows no level of the defect's own for more electrons, so such a state isn't ruled out.", "These further numbers aren't settled. A state at a charge of +2 isn't counted, since a carrier is too loosely held for this method to be trusted on its energy. If it is counted, then by r²SCAN+rVV10's own states, at +2, +1 and 0, (+2/+1) lies 0.01 eV above the valence-band top. A carrier in a wide orbital is counted from its band edge there, and moves with it from r²SCAN to HSE06. The energy of so spread a hole depends on the cell. At its one k-point, the perfect crystal's highest filled level lies 0.00 eV below the valence-band top.", "With the Fermi level less than 0.25 eV above the valence-band top its energy is below zero, so it would form until it had pushed the Fermi level back.", "By this method, the last hole at a charge of +1 is bound hardly more deeply, if at all, than one that traps itself in the perfect crystal, which gains perhaps 0.27 eV with its self-interaction avoided. So it may belong or pass to the host, and that charge may not be stable. Only the nearest neighbours are listed, so longer bonds may be left out."], "on_the_method": {"known_error": "This sort of defect wasn't checked systematically, but donors' levels deeper than 0.1 eV were 0.4 eV from measured ones on average, and anion vacancies' 0.6 eV; formation energies were 0.5 eV off for Schottky and Frenkel pairs, nearly all in halides, and a like calculation of neutral oxygen vacancies was 0.8 eV off."}}, "run_times": {"this_property": ["Our DFT code, r²SCAN single point, 2 runs (12 atoms): 12 s (3×3×3 k-mesh) and 26 s (84 k-points) on 4 vCPUs (AMD EPYC).", "Our DFT code, r²SCAN single point with band energies, 2 runs (12 atoms, 3×3×3 k-mesh): 12 s (bands at 37 k-points) and 16 s (bands at 52 k-points) on 16 vCPUs (AMD EPYC).", "Our DFT code, r²SCAN single point with band energies (12 atoms, 3×3×3 k-mesh, bands at 10 k-points): 16 s on 4 vCPUs (AMD EPYC).", "Our DFT code, HSE06 single point with band energies, 2 runs (12 atoms, 3×3×3 k-mesh): 2.9 min (bands at 1 k-point) and 3.9 min (bands at 4 k-points) on 16 vCPUs (AMD EPYC).", "Our DFT code, r²SCAN single point with band energies (12 atoms, 36 k-points, bands at 4 k-points): 23 s on 4 vCPUs (AMD EPYC).", "Our DFT code, r²SCAN DFPT Γ-point phonons, permittivity and Born charges with their ground state (12 atoms, 32 k-points, further k-points of its own for the field's response): 67 s on 16 vCPUs (AMD EPYC).", "Our DFT code, r²SCAN DFPT Γ-point phonons with their ground state (12 atoms, 5×5×5 k-mesh): 1.8 min on 16 vCPUs (AMD EPYC).", "pydefect, finite-size charge corrections, 13 runs: 2 s each on 4 vCPUs, summing to 26 s.", "Its runs, timed or not, include those on the perfect crystal, and any on an element, but not those behind its hull of competing phases."]}}